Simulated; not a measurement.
{"subject": "a clean grain boundary", "material": "Ta (bcc)", "boundary": "Σ33 (225)[1-10] symmetric tilt boundary", "method": "Plane-wave PAW DFT in our DFT code, at 0 K, without vibrations or spin–orbit coupling. The cell is a periodic bicrystal of 92 atoms, with two equivalent boundaries about 13 Å apart. r²SCAN relaxed its atoms (to 0.01 eV/Å, from a shaken start in place of the program's test for saddles) and its third vector, with the other two held at r²SCAN's bulk lattice. The boundary's energy is the bicrystal's excess over the perfect crystal, on the same k-points in the plane. The work of separation is the energy to part one boundary into two faces in the same repeat, so it has no plastic work and no larger reconstruction. The faces are as the cut leaves them, and may keep part of the boundary. r²SCAN relaxed the faces on a coarser mesh, and their energy is on the bicrystal's. The values in PBEsol and RPBE are single points on r²SCAN's structures, scaled evenly to each method's own bulk volume. The bicrystal's mesh has 54 k-points, a Gaussian smearing of 0.15 eV is extrapolated to none, and the smooth cutoff's middle is 450 eV in r²SCAN, 450 eV in PBEsol and 450 eV in RPBE. The search for lower electronic states was on for these energies.", "search": "Potentials only proposed the structures. 6,894 trials, many with annealing, varied the grains' slide and the boundary's number of atoms, in repeats of up to 2 coincidence cells. Most ran on the learned potential NEP89, and the learned potential PET-MAD ranked the best. The first two searches, which were independent, ended on the same energy. r²SCAN relaxed 5 candidates, and this is the lowest that ended soundly, or the simplest within 0.003 J/m² plus 0.7% of it. The cut is the weakest that the potential found among 79 flat and wavy ones, with the two weakest compared in r²SCAN.", "lab_check": "This sort missed its lab check, of clean boundaries in metals. The median of three of our higher-energy boundaries stood for a polycrystal. The energies were measured hot, and ours are at 0 K. Works of separation are unchecked.", "our_tests": "These are of samples from all our crystals. Of 62 boundaries searched again, about three times as long and from other seeds, 4 fell by 3 to 5% in energy and no other by over 1%. In 30, grains 1.7 times as thick changed the energy by 1.3% on average (at most 6.5%), and the excess volume by 0.03 Å (10% of its mean). Relaxing 13 again, with no symmetry and the program's own tolerances and test for saddles, left 12 within 0.5%, while one grain of the other transformed. On six, VASP's r²SCAN was within 3% of our DFT code's in the work of separation, and in the energy within 4%, or 0.003 J/m² for a twin of 0.02.", "doubts": ["Some of these results are doubtful; see the notes after them."], "geometry": {"relation": "The upper grain is the lower one turned by 180° about the boundary's normal.", "disorientation_deg": 59.0, "lower_grain's_directions": {"x": "[1-10]", "y": "[55-4]"}, "r²SCAN_lattice_constants_A": [3.305, 3.305, 3.305], "in_series": ["symmetric tilt about [1-10], at 59.0° (the tilt angle, which is 0° on (001))"]}, "boundary_energy_J_m2": {"r²SCAN": 1.021, "PBEsol": 1.063, "RPBE": 0.956}, "work_of_separation_J_m2": {"r²SCAN": 4.86, "PBEsol": 4.94, "RPBE": 4.18}, "agreement": "The methods agree on the sign of the boundary's energy, and span 10% of r²SCAN's value. The methods agree on the sign of the work of separation, and span 16% of r²SCAN's value.", "r²SCAN_plain_faces": {"about": "r²SCAN relaxed the perfect crystal's slab, 14 Å thick or more and in its smallest repeat, at the flat cut on this plane that the potential found weakest. Where the grains' planes differ, it's the mean of their two slabs. The work to those faces is the work of that cleaving less the boundary's energy.", "work_of_cleaving_the_perfect_crystal_J_m2": 5.84, "work_of_separation_to_those_faces_J_m2": 4.82}, "r²SCAN_form": {"about": "A bond joins atoms within 3.99 Å. An atom is disturbed if its nearest shells, of twelve or more atoms, lie, as a root mean square, over a tenth of the shortest bond from their places in either grain. A hole's radius is the distance from its middle to the nearest nucleus. Counts are for one boundary.", "excess_volume_A3_per_A2": 0.21, "repeat_in_coincidence_cells": 1, "repeat's_area_A2": 62.7, "the_boundary's_plane_is": "no mirror or glide plane", "disturbed_atoms_per_nm2": 30.3, "net_bonds_missing_per_nm2": 1.6, "bonds_cut_in_separation_per_nm2": 55.8, "shortest_distances_A": {"bicrystal": {"Ta–Ta": 2.53}, "bulk": {"Ta–Ta": 2.86}}, "roomiest_hole's_radius_A": {"bicrystal": 2.16, "bulk": 1.85}}, "r²SCAN_sites": {"about": "The 12 most disturbed of the boundary's unlike sites, and then the bulk's.", "columns": ["element", "height_over_the_boundary_A", "in_each_repeat", "bonds", "shortest_bond_A", "mean_bond_A", "voronoi_volume_A3", "bader_charge_e"], "rows": [["Ta", -0.04, 1, 12, 2.53, 2.99, 17.5, -0.39], ["Ta", -0.28, 1, 16, 2.89, 3.28, 21.7, 0.38], ["Ta", 2.32, 1, 13, 2.61, 3.06, 18.6, -0.1], ["Ta", 1.42, 1, 14, 2.64, 3.09, 18.0, 0.0], ["Ta", -1.51, 1, 14, 2.82, 3.13, 19.2, -0.01], ["Ta", -0.02, 1, 14, 2.88, 3.11, 19.2, 0.05], ["Ta", -2.41, 1, 13, 2.53, 3.03, 17.9, -0.16], ["Ta", 0.02, 1, 14, 2.79, 3.06, 18.3, 0.04], ["Ta", -1.38, 1, 14, 2.82, 3.09, 18.5, -0.03], ["Ta", -1.23, 1, 14, 2.71, 3.07, 18.4, 0.07], ["Ta", 0.0, 1, 14, 2.85, 3.08, 18.7, 0.07], ["Ta", -1.33, 1, 14, 2.76, 3.08, 18.3, -0.03], ["Ta", "bulk", null, 14, 2.86, 3.05, 18.0, 0.0]]}, "r²SCAN_other_forms": [{"repeat_in_coincidence_cells": 1, "boundary_energy_J_m2": 1.034, "excess_volume_A3_per_A2": 0.19}, {"repeat_in_coincidence_cells": 2, "boundary_energy_J_m2": 1.069, "excess_volume_A3_per_A2": 0.18}], "r²SCAN_structure": {"about": "The relaxed bicrystal, in Cartesian Å. One boundary lies at z = 13.44, and the other at about 0.", "cell": [[4.674, 0.0, 0.0], [-2.337, 13.424, 0.0], [0.0, 0.0, 26.89]], "atoms": ["Ta 1.17 5.38 0.00", "Ta 1.17 8.26 0.02", "Ta -1.17 7.42 1.39", "Ta 3.51 1.59 1.41", "Ta 3.51 4.47 1.41", "Ta -1.17 10.43 1.42", "Ta 1.17 12.29 2.32", "Ta 1.17 9.39 2.66", "Ta 1.17 6.49 2.68", "Ta 1.17 3.57 2.73", "Ta 1.17 0.70 2.83", "Ta -1.17 11.39 3.88", "Ta -1.17 8.48 3.98", "Ta 3.51 5.59 4.05", "Ta 3.51 2.72 4.13", "Ta 1.17 13.39 4.70", "Ta 1.17 10.51 5.23", "Ta 1.17 7.62 5.34", "Ta 1.17 4.74 5.43", "Ta 1.17 1.90 5.60", "Ta -1.17 12.53 6.29", "Ta -1.17 9.66 6.62", "Ta -1.17 6.79 6.71", "Ta 3.51 3.93 6.82", "Ta 3.51 1.10 7.17", "Ta 1.17 11.69 7.79", "Ta 1.17 8.85 7.99", "Ta 1.17 5.97 8.09", "Ta 1.17 3.10 8.25", "Ta 1.17 0.23 8.73", "Ta -1.17 10.86 9.26", "Ta -1.17 8.02 9.38", "Ta 3.51 5.13 9.46", "Ta 3.51 2.29 9.66", "Ta 1.17 12.89 10.42", "Ta 1.17 10.04 10.66", "Ta 1.17 7.17 10.73", "Ta 1.17 4.30 10.81", "Ta 1.17 1.39 11.03", "Ta -1.17 12.12 11.94", "Ta -1.17 9.30 12.06", "Ta 3.51 6.43 12.11", "Ta 3.51 3.52 12.22", "Ta 3.51 0.42 13.16", "Ta 1.17 2.26 13.41", "Ta 1.17 10.97 13.42", "Ta 1.17 8.05 13.45", "Ta 1.17 5.16 13.47", "Ta 3.51 6.01 14.84", "Ta -1.17 11.83 14.86", "Ta -1.17 8.95 14.86", "Ta 3.51 3.00 14.87", "Ta 1.17 1.13 15.76", "Ta 1.17 4.03 16.10", "Ta 1.17 6.93 16.12", "Ta 1.17 9.85 16.17", "Ta 1.17 12.72 16.28", "Ta 3.51 2.04 17.33", "Ta 3.51 4.94 17.43", "Ta -1.17 7.84 17.49", "Ta -1.17 10.70 17.58", "Ta 1.17 0.04 18.15", "Ta 1.17 2.92 18.67", "Ta 1.17 5.81 18.79", "Ta 1.17 8.69 18.87", "Ta 1.17 11.52 19.04", "Ta 3.51 0.90 19.74", "Ta 3.51 3.76 20.06", "Ta 3.51 6.64 20.16", "Ta -1.17 9.50 20.27", "Ta -1.17 12.32 20.61", "Ta 1.17 1.73 21.23", "Ta 1.17 4.58 21.44", "Ta 1.17 7.45 21.53", "Ta 1.17 10.33 21.69", "Ta 1.17 13.19 22.18", "Ta 3.51 2.57 22.70", "Ta 3.51 5.41 22.82", "Ta -1.17 8.29 22.91", "Ta -1.17 11.14 23.10", "Ta 1.17 0.53 23.86", "Ta 1.17 3.38 24.10", "Ta 1.17 6.25 24.17", "Ta 1.17 9.12 24.26", "Ta 1.17 12.03 24.48", "Ta 3.51 1.30 25.38", "Ta 3.51 4.12 25.51", "Ta -1.17 6.99 25.56", "Ta -1.17 9.90 25.66", "Ta -1.17 13.00 26.61", "Ta 1.17 11.17 26.85", "Ta 1.17 2.46 26.87"]}, "notes_on_the_results": {"doubts": ["The grains are distorted even in their middles (an atom's neighbours lie up to 0.20 Å from their places), so the two boundaries interact. ", "Its other forms may differ from it only in their grains' thickness.", "In r²SCAN the cleaved cell is spin-polarised."]}, "run_times": ["search for the boundary's low forms, on the learned potential NEP89 (in LAMMPS) and the learned potential PET-MAD, 4 runs: 757 to 1,310 s each on 16 vCPUs (AMD EPYC).", "r²SCAN relaxation of the bulk, in our DFT code (1 atoms): 16 s on 16 vCPUs (AMD EPYC).", "r²SCAN relaxation of one form of the boundary, with single points of it and of the perfect crystal, in our DFT code, 4 runs (84 to 92 atoms): 600 to 1,262 s each on 16 vCPUs (AMD EPYC, Intel Xeon).", "r²SCAN relaxation of one form of the boundary, with single points of it and of the perfect crystal, in our DFT code (186 atoms): 2,032 s on 32 vCPUs (AMD EPYC 9755).", "r²SCAN single points of the bicrystal and the perfect crystal, in our DFT code, 3 runs (84 to 186 atoms): 86 to 213 s each on one H100.", "search for the weakest cut, on the learned potential PET-MAD (92 atoms): 58 s on 16 vCPUs (Intel Xeon).", "r²SCAN relaxation and single point of the cleaved cell, in our DFT code, 3 runs (49 to 92 atoms): 161 to 418 s each on one H100.", "PBEsol relaxation of the bulk, in our DFT code (1 atoms): 15 s on 16 vCPUs (AMD EPYC).", "PBEsol single points of the bicrystal and the perfect crystal, in our DFT code (92 atoms): 34 s on one H100.", "PBEsol single point of the cleaved cell, in our DFT code (92 atoms): 54 s on one H100.", "RPBE relaxation of the bulk, in our DFT code (1 atoms): 19 s on 16 vCPUs (AMD EPYC).", "RPBE single points of the bicrystal and the perfect crystal, in our DFT code (92 atoms): 46 s on one H100.", "RPBE single point of the cleaved cell, in our DFT code (92 atoms): 46 s on one H100.", "search for the perfect crystal's weakest flat cut, on the learned potential PET-MAD (49 atoms): 23 s on 8 vCPUs (AMD EPYC)."]}